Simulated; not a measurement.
{"formula": "Y4Sb2PS", "space_group": "P2/m", "property": "relaxed structure and formation energy", "method": {"name": "r²SCAN+rVV10", "program": "dft"}, "notes": ["A learned potential took the relaxation's first steps, and DFT finished it. No distortion of lower symmetry was looked for, except any that an order of spins or orbitals brings, so the crystal may be unstable against one.", "The values with spin–orbit coupling rest on a further run, with no atom moved. All the others leave it out.", "The hull is built from a list of measured and predicted phases of these elements, in the same method. Most of those were relaxed by a learned potential and then loosely by DFT, which in a few left the potential's cell as it was.", "In our tests the cohesive energies of 22 transition metals missed by 0.4 eV per atom on average, and a compound carries its elements' errors in proportion.", "The states at the Fermi level are averaged over about 0.1 eV.", "A label such as Y1 counts that element's sites, in the structure's order.", "Our list of phases has no other structure of this formula, so none was compared."], "structure": {"cell": {"a": 7.187, "b": 4.148, "c": 7.249, "beta": 109.2}, "sites": [["Y", "2m", 0.2391, 0, 0.728], ["Y", "2n", 0.2527, 0.5, 0.2698], ["Sb", "1a", 0, 0, 0], ["Sb", "1e", 0.5, 0.5, 0], ["P", "1f", 0, 0.5, 0.5], ["S", "1g", 0.5, 0, 0.5]], "relaxed_in": "r²SCAN+rVV10", "before_relaxation": {"source": "a calculated one from the Alexandria database", "space_group": "P2/m", "cell": {"a": 7.203, "b": 4.162, "c": 7.297, "beta": 109.15}, "sites": [["Y", "2m", 0.2386, 0, 0.726], ["Y", "2n", 0.2533, 0.5, 0.2717], ["Sb", "1a", 0, 0, 0], ["Sb", "1e", 0.5, 0.5, 0], ["P", "1f", 0, 0.5, 0.5], ["S", "1g", 0.5, 0, 0.5]]}}, "values": {"formation_energy_eV_per_atom": -1.731, "energy_above_hull_meV_per_atom": 56, "cohesive_energy_eV_per_atom": 5.43, "band_gap_eV": 0.0, "states_at_fermi_level_per_eV_per_atom": 0.24, "unenhanced_sommerfeld_coefficient_mJ_per_K2_per_mol_of_atoms": 0.56, "density_g_per_cm3": 5.39, "volume_Å3_per_atom": 25.51, "magnetic_order": "none", "formation_energy_with_spin_orbit_eV_per_atom": -1.732, "band_gap_with_spin_orbit_eV": 0.0, "states_at_fermi_level_with_spin_orbit_per_eV_per_atom": 0.24, "dimensions_of_bonding": 3, "is_polar": false, "nearest_neighbours_Å": {"Y–P": 2.84, "Y–S": 2.88, "Y–Sb": 3.01}, "neighbours": {"Y1": "2 P at 2.85 Å, 1 S at 2.88 Å and 3 Sb (1 at 3.01 and 2 at 3.05 Å)", "Y2": "1 P at 2.84 Å, 2 S at 2.88 Å and 3 Sb (2 at 3.01 and 1 at 3.04 Å)", "Sb1": "6 Y at 3.01 Å [octahedron, angles 86 to 94°]", "Sb2": "6 Y (2 at 3.04 and 4 at 3.05 Å) [octahedron, angles 86 to 94°]", "P": "6 Y (2 at 2.84 and 4 at 2.85 Å) [PY₆ octahedron, angles 87 to 93°]", "S": "6 Y at 2.88 Å [SY₆ octahedron, angles 86 to 94°]"}, "shortest_distances_of_other_pairs_Å": {"Y–Y": 3.91}, "lowest_mixture_of_other_formulas": [{"formula": "YSb", "space_group": "Fm-3m", "share_of_atoms": 0.5, "formation_energy_eV_per_atom": -1.405, "structure_is_from": "the Materials Project"}, {"formula": "Y2PS", "space_group": "R-3m", "share_of_atoms": 0.5, "formation_energy_eV_per_atom": -2.169, "structure_is_from": "the Materials Project"}], "energy_above_that_mixture_meV_per_atom": 56}, "notes_on_the_results": {"notes": ["Through its 2 P and 1 S, Y1 shares edges with 3 Y, and corners with 9 Y (Y–P/S–Y 92 to 180°). Through its 1 P and 2 S, Y2 shares edges with 3 Y, and corners with 9 Y (Y–P/S–Y 92 to 180°). That count leaves out Sb.", "The formation energy is relative to hcp Y (ferromagnetic in r²SCAN+rVV10, unlike the real metal; the moments lower that metal by about 40 meV per Y atom), rhombohedral Sb, black P (measured enthalpies usually start from red P or else from white P, which lies higher) and orthorhombic S₈.", "No lower state came from starting with parallel spins."], "on_the_method": {"known_error": "On compounds with a large volume per atom in our tests, it missed measured formation enthalpies by 0.06 eV per atom and volumes by 1.7% on average. Its competing phases and elements may have used any of our builds. Put on one zero, their energies agreed within 0.13 meV per atom in nine of ten, but about one magnetic run in fifty ended in another state."}}, "run_times": {"relaxation_and_ground_state": ["The learned potential PET-MAD, first guess at the structure, which DFT may not use (8 atoms): 10 s on 4 vCPUs (AMD EPYC).", "r²SCAN+rVV10 single point, 2 runs (8 atoms): 10 s (144 k-points, light settings) and 11 s (48 k-points, spin-polarised) on 4 vCPUs (AMD EPYC).", "r²SCAN+rVV10 single point, 3 runs (8 atoms): from 6 s (144 k-points, spin-polarised, light settings) to 10 s (420 k-points) on 16 vCPUs (AMD EPYC), summing to 23 s.", "r²SCAN+rVV10 relaxation (8 atoms, 200 k-points, 5 steps): 11 s on 16 vCPUs (AMD EPYC).", "r²SCAN+rVV10 single point with band energies (8 atoms, 240 k-points, bands at 324 k-points): 11 s on 16 vCPUs (AMD EPYC).", "r²SCAN+rVV10 single point with density of states (8 atoms, 96 k-points, 768-point k-mesh for the density of states): 9 s on 16 vCPUs (AMD EPYC).", "r²SCAN+rVV10+SOC single point with density of states (8 atoms, 96 k-points, 768-point k-mesh for the density of states): 26 s on 16 vCPUs (AMD EPYC).", "Together these used 23 vCPU-minutes."]}}